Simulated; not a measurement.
{"step": "Al(CH3CH(CH2)CH3)2* + NiCl2* → Al(CH3CH(CH2)CH3)2Cl* + NiCl*", "abbreviations": {"CH3CH(CH2)CH3": "isobutyl, C4H9"}, "face": "NiAl(100)", "about": "Part of a network of reactions for the thermal atomic layer deposition of NiAl on itself. The slab was cut from the crystal at rev-vdW-DF2's lattice (a = 2.881 Å), and is 8.6 Å thick, with its lowest 57% of atoms held and Al outermost. In rev-vdW-DF2 its surface energy is 26% above that of the lowest face that was tried, (110), at chemical potentials midway between those of the film's equilibria with its two neighbouring solids. In rev-vdW-DF2's tests of this slab with Cl, CO and an adatom, a finer k-mesh than the energies' moved an energy of adsorption by up to 0.02 eV (1.4%), a wider cell (where the site was the same) by 0.007 eV (0.4%), and more held layers by 0.03 eV (1.9%), where the percentages are of those energies' mean size.", "method": "Plane-wave PAW DFT in our DFT code. rev-vdW-DF2 made the structures and vibrations, from starts that learned potentials proposed, and r²SCAN+rVV10, optB88-vdW and RPBE are single points on those structures. optB88-vdW is close kin to rev-vdW-DF2, so their agreement shows little, and RPBE has no dispersion, so it binds large fragments too weakly. A star marks what is adsorbed. Each fragment is alone in its cell on a clean face, where a film that grows is crowded and rough. Energies are electronic, with no zero-point energy unless they say so. The slab is Al72Ni54, with its lowest 72 atoms held, in a cell of 1.49 nm² by 30 Å, with a dipole correction. Its k-mesh is 2×2 shifted for structures and 3×3 shifted for energies, which are extrapolated from a Gaussian smearing of 0.2 eV. Each energy had a search for lower electronic states. rev-vdW-DF2's also tested for a magnet, and the other methods have spin only where it found one. Wavenumbers are with the slab held still, so by the reduced mass the stretch of a bond to one of its atoms is too low, by up to about half where that atom is much the lighter. Reactants and products are each at their lowest found, and apart, from runs that aren't among those timed here. For a metal complex that any cycle doses, a whole silane, H2, O2, O3 and N2O, that is only among the forms in which it lands from the gas. Atoms count as bonded within 1.22 times the sum of their covalent radii plus 0.1 Å, and hollows of different stacking aren't told apart.", "search": "The learned potential PET-MAD began 18 scans and 40 guesses with the bonds half made, and refined the lowest, which it also tried at 24 other places. Another learned potential climbed from 32 copies of the lowest tops. DFT tried 2 of the lowest paths, and a lower one may exist. Moves between sites and conformers are taken to be faster than the step. One calculator jumped between all these structures, which is the likely cause of any warning on its trajectory's energy.", "known_errors": ["Against 15 barriers of small molecules on Ru, Rh, Ir and NiAl, derived from measurements (three are those of functionals that match molecular beams, one of them RPBE), the mean absolute error was 0.41 eV (46% of the mean size) in rev-vdW-DF2, 0.50 (55%) in r²SCAN+rVV10, 0.35 (39%) in optB88-vdW and 0.16 (18%) in RPBE. On average rev-vdW-DF2 put the 7 from the gas 0.56 eV (77%) too low, the 5 splittings on the surface 0.29 eV (31%) too low and the 3 recombinations 0.28 eV (22%) too high. In rev-vdW-DF2, 29 differences between them of over 0.2 eV (0.87 on average) were 58% off, and 86% had the right sign. So rev-vdW-DF2 missed our pass mark (0.2 eV and 25%, with differences under 50% off and 85% right in sign). RPBE met it. Trends between faces are barely tested. No measured case had a halogen, a precursor or a large ligand, or was on Mo or a silicide.", "In all 26 whole reactions that were checked against tabulated enthalpies (of metal halides, carbonyls and RuO₄), all four methods put the way from the gaseous precursor to the film too far uphill, by a mean 1.6 to 1.9 eV a molecule (47% to 57% of the mean size). Their spread doesn't show this error, and how it's shared among the steps is unknown.", "A random 162 steps were searched again on PET-MAD alone, about three times as hard and from another seed. In rev-vdW-DF2 its top was over 0.1 eV lower (about 14% of a typical barrier) in 24, and that much higher in 11. Only 10 of the lower ones were converged saddles that lead to the products, and those were at most 0.5 eV lower.", "As a test of the program alone, VASP made r²SCAN+rVV10 single points on the same structures for 1099 steps of smaller fragments without spin. Its barriers differed from our DFT code's by a mean 0.004 eV (0.6% of their mean size), and by at most 0.03."], "outcome": "The top is a saddle that was converged on DFT's forces, with a negative curvature along its mode. DFT relaxations from its two sides gave the structures before and after it. Those could stop at 0.05 eV/Å, so either may be a shelf and no true minimum.", "top_above_the_reactants_eV": {"rev-vdW-DF2": 0.58, "r²SCAN+rVV10": 0.68, "optB88-vdW": 0.55, "RPBE": 0.59, "range": "0.13 eV, 22% of their mean size (0.13 eV without RPBE)"}, "reaction_energy_eV": {"rev-vdW-DF2": 0.07, "r²SCAN+rVV10": 0.19, "optB88-vdW": -0.03, "RPBE": 0.15, "range": "0.22 eV, 200% of their mean size (0.22 eV without RPBE)", "signs": "too near zero to tell"}, "rates": {"about": "By transition-state theory, at kT/h over the highest in free energy of the top and the two sides, with no tunnelling, diffusion or count of equivalent paths. Where two fragments meet, a constant is per site, and is to be multiplied by both coverages. The adsorbate's atoms vibrate harmonically on a rigid slab, with imaginary modes and those under 50 cm⁻¹ raised to that, which understates the entropy of what is loosely bound.", "°C": [200, 300, 400], "forward": {"rev-vdW-DF2_zero_point_change_to_the_top_eV": 0.0, "rev-vdW-DF2_prefactor_over_the_top_at_300_°C_per_s": "5.9e+12", "log10_rate_constant_per_s": {"rev-vdW-DF2": [6.5, 7.6, 8.4], "r²SCAN+rVV10": [5.4, 6.7, 7.6], "optB88-vdW": [6.9, 7.9, 8.7], "RPBE": [6.4, 7.5, 8.3], "range": [1.5, 1.2, 1.1], "range_without_RPBE": [1.5, 1.2, 1.1]}}, "backward": {"rev-vdW-DF2_zero_point_change_to_the_top_eV": 0.04, "rev-vdW-DF2_prefactor_over_the_top_at_300_°C_per_s": "6.5e+12", "log10_rate_constant_per_s": {"rev-vdW-DF2": [6.9, 7.9, 8.7], "r²SCAN+rVV10": [7.1, 8.1, 8.9], "optB88-vdW": [6.2, 7.4, 8.2], "RPBE": [7.6, 8.6, 9.2], "range": [1.4, 1.2, 1.0], "range_without_RPBE": [0.9, 0.7, 0.7]}}}, "in_rev-vdW-DF2": {"apart": {"Al(CH3CH(CH2)CH3)2*": "Al to 4 Al; C to 1 Al", "NiCl2*": "Ni to 4 Al and 1 Ni; Cl to 1 Al (×2)", "Al(CH3CH(CH2)CH3)2Cl*": "Al to 1 Al; Cl to 1 Al", "NiCl*": "Ni to 4 Al and 1 Ni; Cl to 1 Al"}, "along_the_path": {"before": {"eV_against_the_top_on_the_structures_mesh": -0.38, "parting_Ni28–Cl29_Å": 2.34, "forming_Al1–Cl29_Å": 4.23, "bonded": "Al to 4 Al; C to 1 Al; Ni to 4 Al and 1 Ni; Cl to 1 Al (×2)"}, "top": {"eV_against_the_top_on_the_structures_mesh": 0.0, "parting_Ni28–Cl29_Å": 3.9, "forming_Al1–Cl29_Å": 3.45, "bonded": "Al to 3 Al; C to 1 Al; Ni to 4 Al; Cl to 1 Al (×2)"}, "after": {"eV_against_the_top_on_the_structures_mesh": -0.18, "parting_Ni28–Cl29_Å": 4.53, "forming_Al1–Cl29_Å": 2.42, "bonded": "Al to 2 Al; C to 1 Al; Ni to 4 Al; Cl to 1 Al (×2)"}}, "at_the_top": {"bonds_to_the_slab_Å": {"Al1–Al(s)": [2.55, 2.74, 2.9], "C2–Al(s)": [2.19], "Ni28–Al(s)": [2.35, 2.38, 2.41, 2.41], "Cl29–Al(s)": [2.28], "Cl30–Al(s)": [2.33]}, "own_bonds_Å": {"Al1–C2": 2.3, "C2–C5": 1.55, "C5–C7": 1.53, "C5–C11": 1.53, "Al1–C15": 1.99, "C15–C18": 1.54, "C18–C20": 1.53, "C18–C24": 1.53, "Ni28–Cl30": 2.26}, "bader_charge_e": "not given, as its basins were doubtful", "work_function_eV": {"clean": 4.24, "with_it": 4.21}, "largest_move_of_a_slab_atom_Å": 0.23, "wavenumbers_cm-1": "30i 33 48 55 56 64 73 75 81 88 100 121 135 142 153 159 160 176 183 202 227 234 235 243 267 277 290 345 368 374 391 415 485 527 624 633 803 803 895 900 915 930 937 942 973 994 1042 1055 1138 1140 1151 1160 1174 1183 1295 1300 1306 1318 1335 1343 1356 1361 1365 1381 1423 1423 1430 1435 1444 1446 1449 1450 2795 2825 2844 2893 2899 2902 2923 2928 2946 2953 2962 2964 2984 2990 2990 2997 3000 3006", "structure_Å": "Al1 0.00 0.00 2.04; C2 0.36 2.24 2.38; H3 0.06 3.27 2.07; H4 -0.62 1.94 2.81; C5 1.39 2.41 3.52; H6 1.84 1.43 3.75; C7 2.53 3.35 3.15; H8 3.12 2.95 2.30; H9 3.23 3.47 3.99; H10 2.16 4.35 2.88; C11 0.68 2.91 4.78; H12 0.25 3.91 4.61; H13 -0.13 2.23 5.08; H14 1.39 2.98 5.63; C15 0.10 -0.72 3.89; H16 1.15 -0.60 4.23; H17 -0.53 -0.13 4.58; C18 -0.30 -2.21 3.96; H19 0.22 -2.76 3.15; C20 -1.80 -2.39 3.76; H21 -2.09 -3.46 3.77; H22 -2.14 -1.97 2.80; H23 -2.37 -1.88 4.56; C24 0.15 -2.83 5.29; H25 -0.32 -2.30 6.14; H26 1.24 -2.76 5.41; H27 -0.14 -3.89 5.35; Ni28 4.62 -3.85 1.31; Cl29 3.44 -0.23 2.13; Cl30 6.59 -3.78 2.40; Al(s) 0.57 2.17 0.20; Al(s) -1.57 0.20 0.05; Al(s) 0.56 -1.77 0.02; Al(s) 6.70 -3.82 0.08; Al(s) 2.63 -3.84 0.06; Al(s) 4.59 -5.86 0.03; Al(s) 4.59 -1.83 -0.01; Al(s) 2.59 0.15 0.05"}}, "notes": ["Whatever has over nine atoms other than H is in a wider cell than the rest. Each energy is taken against its own cell's clean slab."], "run_times": ["a search for a fragment's poses with the learned potential PET-MAD (153 atoms): 2,026 s on 16 vCPUs (Intel Xeon).", "a search for a step's saddles with the learned potential PET-MAD (156 atoms): 2,247 s on 16 vCPUs (AMD EPYC).", "rev-vdW-DF2 search for a saddle and its ends in our DFT code, with the learned potential PET-MAD choosing the steps (156 atoms): 1,325 s on 16 vCPUs (AMD EPYC).", "rev-vdW-DF2 relaxation of a slab in our DFT code (126 atoms): 69 s on 16 vCPUs (Intel Xeon).", "rev-vdW-DF2 single point on a slab in our DFT code, with a search for lower electronic states, 3 runs (126 to 156 atoms): 56 to 1,466 s each on 16 vCPUs (Intel Xeon).", "r²SCAN+rVV10 single point on a slab in our DFT code, with a search for lower electronic states, 2 runs (126 to 156 atoms): 351 to 502 s each on 16 vCPUs (AMD EPYC, Intel Xeon).", "optB88-vdW single point on a slab in our DFT code, with a search for lower electronic states, 2 runs (126 to 156 atoms): 228 to 435 s each on 16 vCPUs (Intel Xeon).", "RPBE single point on a slab in our DFT code, with a search for lower electronic states, 2 runs (126 to 156 atoms): 73 to 76 s each on 16 vCPUs (AMD EPYC, Intel Xeon).", "searches for saddles and their ends with a learned potential, and not DFT (156 atoms): 54 s on one shared H100.", "rev-vdW-DF2 force constants of an adsorbate by finite differences in our DFT code, 5 runs (156 atoms): 1,225 to 3,714 s each on 16 vCPUs (AMD EPYC, Intel Xeon)."]}